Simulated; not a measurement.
{"material": "amorphous Ge₃₉Ga₂₁Se₄₀", "family": "selector and phase-change alloys", "design": {"base": "Se", "second": "Ge", "second_percent": 39, "third": "Ga", "third_percent": 21, "fourth": null, "fourth_percent": 0}, "nominal_atomic_percent": {"Ga": 21.0, "Ge": 39.0, "Se": 40.0}, "method": "A learned potential (a NEP) cooled 6 melts of about 100 atoms (starting temperature 1200 K) at 0.7 K/ps, under 0.3 GPa, and another, PET-MAD, annealed them. r²SCAN+rVV10 then relaxed each glass's atoms and volume at 0 K. The melts were cooled under a load, which was chosen to bring six trial glasses near their measured densities. So fast a quench leaves more disorder than a real glass has, and the composition may really crystallise or unmix. VASP then calculated the cells in r²SCAN+rVV10 at one k-point, without spin. A cell counts as relaxed if no force is over 0.15 eV/Å. A learned potential proposes how the ions follow a strain or a field, and directions in which it slides are pinned. That can leave one cell's modulus a fifth too high. The moduli are Voigt's averages, an upper bound. Neighbours are counted within 0.4 Å of the sum of their covalent radii but not across four-membered rings, and their means are over the atoms. The mean bond length averages each kind of bond's median. The formation energy is from the elements' crystals and molecules, whose runs had their own cutoff and k-meshes, with no correction. The electrons' responses are plain r²SCAN's. The spectrum is of independent electrons on a finer mesh, with the empty bands raised by HSE06's shift. Tauc's line is fitted where α is 100,000 to 400,000 per cm. The index is at 1550 nm, from that spectrum alone. The index leaves out the defects' absorption, below the Tauc gap or under 0.25 eV in r²SCAN. A nearly gapless cell's index can be a fifth from the others'.", "check_against_measurements": {"summary": "Against measurements on chalcogenide films and glasses, this method's mean error, and its root-mean-square error in a change, were: density 3% low and 4% (32 cases, and 1 with no value); Young's modulus 14% low and 20% (32 cases); index 7% high and 11% (18 cases); dielectric constant κ 4% high and 24% (8 cases, and 2 with no value); Tauc gap 22% low and 29% (27 cases). Over amorphous materials of all sorts, they were 1% high and 2% for 50 bond lengths, and 1% high and 13% for 53 coordination numbers. Between like materials the Tauc gap did no better than predicting no change. There were too few cases to judge dielectric constant κ. No formation energy or thermal conductivity was compared.", "properties": {"density": {"bar": "met", "least_change_taken_as_resolved": "10%"}, "Young's modulus": {"bar": "missed, with an error in a change of 20%, against a bar of 13% and 44% for predicting no change", "least_change_taken_as_resolved": "22%"}, "refractive index": {"bar": "missed, with an error in a change of 11%, against a bar of 3.5% and 22% for predicting no change", "least_change_taken_as_resolved": "13%"}, "mean bond length": {"bar": "missed, with an error in a change of 2.7% among films, against a bar of 2% and 22% for predicting no change", "least_change_taken_as_resolved": "4%"}, "mean coordination number": {"bar": "missed, with an error in a change of 13% (15% among films), against a bar of 10% and 69% for predicting no change", "least_change_taken_as_resolved": "17%"}}, "failed": {"Tauc gap, between like materials": "an error in a change of 29%, against a bar of 9% and 24% for predicting no change"}}, "remarks": ["Tauc's line is fitted to the cells' mean r²SCAN spectrum of independent electrons, raised by that much, where α is 100,000 to 400,000 cm⁻¹."], "caution": "Some of these results are doubtful; see the notes after them.", "density_g_per_cm3": {"mean": 4.976, "standard_error": 0.012, "cells": 6}, "youngs_modulus_gpa": {"mean": 50.284, "standard_error": 0.747, "cells": 6}, "refractive_index": {"mean": 3.848, "standard_error": 0.096, "cells": 4}, "static_dielectric_constant": {"mean": 18.997, "standard_error": 1.038, "cells": 4}, "tauc_gap_ev": {"mean": 0.841, "standard_error": 0.056, "cells": 4}, "mean_coordination": {"mean": 3.423, "standard_error": 0.009, "cells": 6}, "mean_bond_length_angstrom": {"mean": 2.479, "standard_error": 0.003, "cells": 6}, "formation_energy_ev_per_atom": {"mean": -0.227, "standard_error": 0.003, "cells": 6}, "reuss_lower_bound_on_youngs_modulus_gpa": 48.754, "neighbours": {"Ga": {"Ga": {"number": 0.063, "median_distance_angstrom": 2.457}, "Ge": {"number": 0.968, "median_distance_angstrom": 2.471}, "Se": {"number": 2.992, "median_distance_angstrom": 2.468}}, "Ge": {"Ga": {"number": 0.521, "median_distance_angstrom": 2.471}, "Ge": {"number": 2.06, "median_distance_angstrom": 2.481}, "Se": {"number": 1.209, "median_distance_angstrom": 2.495}}, "Se": {"Ga": {"number": 1.571, "median_distance_angstrom": 2.468}, "Ge": {"number": 1.179, "median_distance_angstrom": 2.495}}}, "spectrum": {"note": "Near and below the gap it includes the defect states that so fast a quench leaves.", "photon_energy_ev": [0.3, 0.8, 1.3, 1.8, 2.3, 2.8, 3.3, 3.8], "epsilon_2": [0.0, 1.867, 4.349, 6.104, 8.625, 10.288, 11.722, 12.695]}, "notes_on_the_results": {"remarks": ["Cell 2's response to a field is kept, but is doubtful. Its gap in r²SCAN is under 0.25 eV on the spectrum's finer mesh, and defect levels often inflate such a cell's ε∞, which here is 13.3.", "Where a cell's gap on that mesh is over 0.25 eV, ε∞ is 11.5, 13.1, 11.3.", "HSE06's highest filled and lowest empty levels at Γ, which may be a defect's, lie 0.92, 0.78, 0.87, 1.01 eV apart in the cells. It puts the six levels on each side of the gap 0.34 eV further apart, on average, than r²SCAN does.", "The cells' own indices are 3.770, 3.988, 4.015, 3.605, and those cells' mean density is 4.980 g/cm³."]}, "run_times": ["melt and quench on a learned NEP in LAMMPS, and an anneal on PET-MAD-S 1.6, 6 runs (97 to 103 atoms): 944 to 1,735 s each on 4 vCPUs (AMD EPYC).", "r²SCAN+rVV10 relaxation in VASP, 6 runs (97 to 103 atoms): 313 to 1,124 s each on 16 vCPUs (AMD EPYC, Intel Xeon).", "r²SCAN response to a field in VASP, 4 runs (97 to 103 atoms): 1,464 to 2,735 s each on 16 vCPUs (AMD EPYC, Intel Xeon).", "r²SCAN+rVV10 force constants in VASP, 4 runs (97 to 103 atoms): 443 to 737 s each on 16 vCPUs (AMD EPYC).", "r²SCAN+rVV10 elastic constants in VASP, 6 runs (97 to 103 atoms): 558 to 1,604 s each on 16 vCPUs (AMD EPYC, Intel Xeon).", "HSE06 levels in VASP, 4 runs (97 to 103 atoms): 176 to 242 s each on 16 vCPUs (AMD EPYC).", "r²SCAN optical spectrum in VASP, 4 runs (97 to 103 atoms): 424 to 685 s each on 16 vCPUs (AMD EPYC)."]}